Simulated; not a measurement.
{"step": "CH2NH2* → CH2NH* + H*", "face": "NiSi₂(111)", "about": "Part of a network of reactions for the thermal atomic layer deposition of NiSi2 on itself. The slab was cut from the crystal at rev-vdW-DF2's lattice (a = 5.437 Å), and is 10.9 Å thick, with its lowest 50% of atoms held and Si outermost. In rev-vdW-DF2 it had the lowest surface energy of 18 endings of 9 low-index faces that aren't polar, each in its smallest cell, at chemical potentials midway between those of the film's equilibria with its two neighbouring solids. In rev-vdW-DF2's tests of this slab with Cl, CO and an adatom, a finer k-mesh than the energies' moved an energy of adsorption by up to 0.02 eV (2.5%), a wider cell (where the site was the same) by 0.009 eV (1.1%), and more held layers by 0.01 eV (1.2%), where the percentages are of those energies' mean size.", "method": "Plane-wave PAW DFT in our DFT code. rev-vdW-DF2 made the structures and vibrations, from starts that learned potentials proposed, and r²SCAN+rVV10, optB88-vdW and RPBE are single points on those structures. optB88-vdW is close kin to rev-vdW-DF2, so their agreement shows little, and RPBE has no dispersion, so it binds large fragments too weakly. A star marks what is adsorbed. Each fragment is alone in its cell on a clean face, where a film that grows is crowded and rough. Energies are electronic, with no zero-point energy unless they say so. The slab is Ni36Si72, with its lowest 54 atoms held, in a cell of 1.15 nm² by 27.5 Å, with a dipole correction. Its k-mesh is 2×2 shifted for structures and 3×3 shifted for energies, which are extrapolated from a Gaussian smearing of 0.2 eV. Each energy had a search for lower electronic states. rev-vdW-DF2's also tested for a magnet, and the other methods have spin only where it found one. Wavenumbers are with the slab held still, so by the reduced mass the stretch of a bond to one of its atoms is too low, by up to about half where that atom is much the lighter. Reactants and products are each at their lowest found, and apart, from runs that aren't among those timed here. Atoms count as bonded within 1.22 times the sum of their covalent radii plus 0.1 Å, and hollows of different stacking aren't told apart.", "search": "The learned potential PET-MAD began 18 scans and 40 guesses with the bonds half made, and refined the lowest, which it also tried at 24 other places. Another learned potential climbed from 32 copies of the lowest tops. DFT tried 3 of the lowest paths, and a lower one may exist. Moves between sites and conformers are taken to be faster than the step. One calculator jumped between all these structures, which is the likely cause of any warning on its trajectory's energy.", "known_errors": ["Against 15 barriers of small molecules on Ru, Rh, Ir and NiAl, derived from measurements (three are those of functionals that match molecular beams, one of them RPBE), the mean absolute error was 0.41 eV (46% of the mean size) in rev-vdW-DF2, 0.50 (55%) in r²SCAN+rVV10, 0.35 (39%) in optB88-vdW and 0.16 (18%) in RPBE. On average rev-vdW-DF2 put the 7 from the gas 0.56 eV (77%) too low, the 5 splittings on the surface 0.29 eV (31%) too low and the 3 recombinations 0.28 eV (22%) too high. In rev-vdW-DF2, 29 differences between them of over 0.2 eV (0.87 on average) were 58% off, and 86% had the right sign. So rev-vdW-DF2 missed our pass mark (0.2 eV and 25%, with differences under 50% off and 85% right in sign). RPBE met it. Trends between faces are barely tested. No measured case had a halogen, a precursor or a large ligand, or was on Mo or a silicide.", "A random 162 steps were searched again on PET-MAD alone, about three times as hard and from another seed. In rev-vdW-DF2 its top was over 0.1 eV lower (about 14% of a typical barrier) in 24, and that much higher in 11. Only 10 of the lower ones were converged saddles that lead to the products, and those were at most 0.5 eV lower.", "As a test of the program alone, VASP made r²SCAN+rVV10 single points on the same structures for 1099 steps of smaller fragments without spin. Its barriers differed from our DFT code's by a mean 0.004 eV (0.6% of their mean size), and by at most 0.03."], "outcome": "The top is a saddle that was converged on DFT's forces, with a negative curvature along its mode. DFT relaxations from its two sides gave the structures before and after it. Those could stop at 0.05 eV/Å, so either may be a shelf and no true minimum.", "top_above_the_reactants_eV": {"rev-vdW-DF2": 0.99, "r²SCAN+rVV10": 1.1, "optB88-vdW": 1.0, "RPBE": 1.2, "range": "0.21 eV, 20% of their mean size (0.11 eV without RPBE)"}, "reaction_energy_eV": {"rev-vdW-DF2": 0.14, "r²SCAN+rVV10": 0.12, "optB88-vdW": 0.08, "RPBE": 0.28, "range": "0.20 eV, 129% of their mean size (0.06 eV without RPBE)", "signs": "agree"}, "rates": {"about": "By transition-state theory, at kT/h over the highest in free energy of the top and the two sides, with no tunnelling, diffusion or count of equivalent paths. Where two fragments meet, a constant is per site, and is to be multiplied by both coverages. The adsorbate's atoms vibrate harmonically on a rigid slab, with imaginary modes and those under 50 cm⁻¹ raised to that, which understates the entropy of what is loosely bound.", "°C": [200, 300, 400], "forward": {"rev-vdW-DF2_zero_point_change_to_the_top_eV": -0.17, "rev-vdW-DF2_prefactor_over_the_top_at_300_°C_per_s": "4.7e+11", "log10_rate_constant_per_s": {"rev-vdW-DF2": [2.9, 4.5, 5.5], "r²SCAN+rVV10": [1.8, 3.5, 4.8], "optB88-vdW": [2.9, 4.4, 5.5], "RPBE": [0.8, 2.7, 4.0], "range": [2.1, 1.8, 1.5], "range_without_RPBE": [1.1, 1.0, 0.7]}}, "backward": {"rev-vdW-DF2_zero_point_change_to_the_top_eV": -0.04, "rev-vdW-DF2_prefactor_over_the_top_at_300_°C_per_s": "2.9e+12", "log10_rate_constant_per_s": {"rev-vdW-DF2": [3.8, 5.3, 6.4], "r²SCAN+rVV10": [2.5, 4.3, 5.5], "optB88-vdW": [3.1, 4.8, 5.9], "RPBE": [3.1, 4.8, 5.9], "range": [1.3, 1.0, 0.9], "range_without_RPBE": [1.3, 1.0, 0.9]}}}, "in_rev-vdW-DF2": {"apart": {"CH2NH2*": "C to 1 Si", "CH2NH*": "C to 1 Si; N to 1 Si", "H*": "H to 1 Si"}, "along_the_path": {"before": {"eV_against_the_top_on_the_structures_mesh": -0.89, "parting_N4–H5_Å": 1.03, "bonded": "C to 1 Si; N to 1 Si"}, "top": {"eV_against_the_top_on_the_structures_mesh": 0.0, "parting_N4–H5_Å": 1.54, "bonded": "C to 1 Si; N to 1 Si; H to 1 Si"}, "after": {"eV_against_the_top_on_the_structures_mesh": -0.85, "parting_N4–H5_Å": 3.15, "bonded": "C to 1 Si; N to 1 Si; H to 1 Si"}}, "at_the_top": {"bonds_to_the_slab_Å": {"C1–Si(s)": [1.96], "N4–Si(s)": [1.9], "H5–Si(s)": [1.7]}, "own_bonds_Å": {"C1–H2": 1.1, "C1–H3": 1.1, "C1–N4": 1.49, "N4–H6": 1.03}, "bader_charge_e": -1.21, "bader_charges_e": {"C1": -0.3, "H2": 0.03, "H3": 0.03, "N4": -1.24, "H5": -0.09, "H6": 0.36}, "work_function_eV": {"clean": 4.74, "with_it": 4.21}, "largest_move_of_a_slab_atom_Å": 0.38, "wavenumbers_cm-1": "1216i 177 272 334 428 510 673 707 886 934 1095 1137 1226 1260 1390 2903 2954 3345", "structure_Å": "C1 0.00 0.00 1.78; H2 0.87 -0.51 2.23; H3 -0.32 0.82 2.44; N4 -1.16 -0.93 1.60; H5 -2.31 0.04 1.29; H6 -1.48 -1.29 2.51; Si(s) 0.56 0.72 0.04; Si(s) -1.22 -2.18 0.17; Si(s) -3.18 0.81 0.05"}}, "run_times": ["a search for a fragment's poses with the learned potential PET-MAD (114 atoms): 273 s on 16 vCPUs (Intel Xeon).", "a search for a step's saddles with the learned potential PET-MAD (114 atoms): 1,330 s on 16 vCPUs (AMD EPYC).", "rev-vdW-DF2 search for a saddle and its ends in our DFT code, with the learned potential PET-MAD choosing the steps, 2 runs (114 atoms): 544 to 702 s each on 16 vCPUs (AMD EPYC, Intel Xeon).", "rev-vdW-DF2 relaxation of a slab in our DFT code (108 atoms): 33 s on 16 vCPUs (AMD EPYC).", "rev-vdW-DF2 single point on a slab in our DFT code, with a search for lower electronic states, 3 runs (108 to 114 atoms): 26 to 305 s each on 16 vCPUs (AMD EPYC).", "r²SCAN+rVV10 single point on a slab in our DFT code, with a search for lower electronic states, 2 runs (108 to 114 atoms): 128 to 197 s each on 16 vCPUs (AMD EPYC).", "optB88-vdW single point on a slab in our DFT code, with a search for lower electronic states, 2 runs (108 to 114 atoms): 47 to 206 s each on 16 vCPUs (AMD EPYC, Intel Xeon).", "RPBE single point on a slab in our DFT code, with a search for lower electronic states, 2 runs (108 to 114 atoms): 45 to 148 s each on 16 vCPUs (AMD EPYC, Intel Xeon).", "searches for saddles and their ends with a learned potential, and not DFT (114 atoms): 29 s on one shared H100.", "rev-vdW-DF2 force constants of an adsorbate by finite differences in our DFT code (114 atoms): 1,695 s on 16 vCPUs (Intel Xeon)."]}